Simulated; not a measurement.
{"formula": "YVN2", "space_group": "P6_3/mmc", "property": "relaxed structure and formation energy", "method": {"name": "r²SCAN", "program": "dft", "known_error": "On compounds other than oxides and halides in our tests, it missed measured formation enthalpies by 0.06 eV per atom and volumes by 1.6% on average. Its competing phases and elements may have used any of our builds. Put on one zero, their energies agreed within 0.13 meV per atom in nine of ten, but about one magnetic run in fifty ended in another state."}, "notes": ["A learned potential took the relaxation's first steps, and DFT finished it. No distortion of lower symmetry was looked for, except any that an order of spins or orbitals brings, so the crystal may be unstable against one.", "The hull is built from a list of measured and predicted phases of these elements, in the same method. Most of those were relaxed by a learned potential and then loosely by DFT, which in a few left the potential's cell as it was.", "In our tests the cohesive energies of 22 transition metals missed by 0.4 eV per atom on average, and a compound carries its elements' errors in proportion.", "The formation energy is relative to hcp Y (ferromagnetic in r²SCAN, unlike the real metal; the moments lower that metal by about 40 meV per Y atom), bcc V and N₂ molecules.", "Our list of phases has no other structure of this formula, so none was compared.", "A non-collinear magnetic order, of which none was calculated, may be lower.", "Its gap is called direct or indirect in the zone of the magnetic cell, which is 4 times as large as the crystal's primitive cell and folds its bands.", "r²SCAN can choose the wrong magnetic order, or give one to a crystal that really has none."], "caution": "Some of these results are doubtful; see the notes after them.", "values": {"formation_energy_eV_per_atom": -1.375, "energy_above_hull_meV_per_atom": 282, "cohesive_energy_eV_per_atom": 5.97, "band_gap_eV": 0.25, "gap_is_direct": false, "least_direct_gap_eV": 0.56, "density_g_per_cm3": 6.21, "volume_Å3_per_atom": 11.23, "magnetic_order": "antiferromagnetic", "kind_of_order_is_decided_in_this_method": true, "net_moment_μB_per_formula_unit": 0.0, "dimensions_of_bonding": 3, "is_polar": false, "nearest_neighbours_Å": {"V–N": 2.16, "Y–N": 2.33}, "neighbours": {"Y": "6 N at 2.33 Å, 6 Y at 3.11 Å and 6 V at 3.22 Å [YN₆ octahedron, angles 84 to 96°]", "V": "6 N at 2.16 Å, 6 V at 3.11 Å and 6 Y at 3.22 Å [distorted VN₆ trigonal prism]", "N": "3 V at 2.16 Å and 3 Y at 2.33 Å"}, "lowest_mixture_of_other_formulas": [{"formula": "VN", "space_group": "P-6m2", "share_of_atoms": 0.5, "formation_energy_eV_per_atom": -1.355, "structure_is_from": "the Materials Project"}, {"formula": "YN", "space_group": "Fm-3m", "share_of_atoms": 0.5, "formation_energy_eV_per_atom": -1.959, "structure_is_from": "the Materials Project"}], "energy_above_that_mixture_meV_per_atom": 282}, "structure": {"cell": {"a": 3.114, "c": 10.699}, "sites": [["Y", "2a", 0, 0, 0], ["V", "2c", "1/3", "2/3", 0.25], ["N", "4f", "1/3", "2/3", 0.6378]], "relaxed_in": "r²SCAN", "before_relaxation": {"source": "a guess, made by putting other elements into a structure that a learned potential had relaxed, and scaling its cell", "space_group": "P6_3/mmc", "cell": {"a": 3.084, "c": 10.656}, "sites": [["Y", "2a", 0, 0, 0], ["V", "2c", "1/3", "2/3", 0.25], ["N", "4f", "1/3", "2/3", 0.6317]]}}, "notes_on_the_results": {"notes": ["Through its 6 N, Y shares edges with 6 Y and 6 V, and corners with 6 V. Through its 6 N, V shares edges with 6 Y and 6 V, and corners with 6 Y.", "Calculated moments can open a gap as narrow as this crystal's in one that is really a metal, as r²SCAN's do in TaSe₂, though a real gap may also be wider."]}, "run_times": {"relaxation_and_ground_state": ["The learned potential PET-OMat, first guess at the structure, which DFT may not use (8 atoms): 9 s on 4 vCPUs (AMD EPYC).", "r²SCAN single point, 8 runs (8 atoms): from 4 s (484 k-points, light settings) to 10 s (484 k-points, spin-polarised, light settings) on 4 vCPUs (AMD EPYC), summing to 55 s.", "r²SCAN single point, 7 runs (spin-polarised): from 8 s (16 atoms, 242 k-points, light settings) to 38 s (32 atoms, 320 k-points) on 16 vCPUs (AMD EPYC), summing to 2.2 min.", "r²SCAN relaxation, 3 runs (8 atoms): from 6 s (576 k-points, 2 steps) to 14 s (576 k-points, 6 steps) on 4 vCPUs (AMD EPYC), summing to 30 s.", "r²SCAN relaxation, 3 runs (spin-polarised, 6 steps): from 11 s (8 atoms, 576 k-points) to 22 s (32 atoms, 48 k-points) on 16 vCPUs (AMD EPYC), summing to 52 s.", "r²SCAN single point with band energies, 2 runs (32 atoms, 320 k-points, spin-polarised): 44 s (bands at 32 k-points) and 61 s (bands at 87 k-points) on 16 vCPUs (AMD EPYC).", "Together these used 83 vCPU-minutes."]}}